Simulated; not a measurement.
{"formula": "Sc2PdZn5", "space_group": "Cmcm", "property": "Bader charges", "method": {"name": "r²SCAN, with Bader's analysis of the density", "program": "our DFT code", "known_error": "In our tests on over 100 crystals, our DFT code's and VASP's mean charges of an element differed by 0.01 e in the median, and by about 0.3 e at most, in perchlorates, where our DFT code's match a calculation with all the electrons."}, "notes": ["Sites are numbered by element in the order of the structure's list, and are given only where an element's atoms differ by 0.05 e or more.", "A Bader charge is not an oxidation state: in a salt it's usually smaller, and in an alloy it also counts how the atoms share the space.", "Our own script averages the atoms' charges, and gives any maximum of the density on a bond between two like atoms of a non-metal or metalloid to those atoms.", "Electrons between the atoms, as in an electride, count as an atom's unless the density has a maximum there."], "structure": {"cell": {"a": 3.491, "b": 16.903, "c": 9.05}, "sites": [["Sc", "4a", 0, 0, 0], ["Sc", "4c", 0, 0.1698, 0.25], ["Pd", "4c", 0, 0.5409, 0.25], ["Zn", "4c", 0, 0.39, 0.25], ["Zn", "8f", 0, 0.2154, 0.6042], ["Zn", "8f", 0, 0.3676, 0.5194]], "relaxed_in": "r²SCAN", "starting_structure": "a calculated one from the Alexandria database"}, "values": {"mean_charges_e": {"Sc": 1.58, "Pd": -1.39, "Zn": -0.35}, "charges_of_unlike_sites_e": {"Sc1": 1.61, "Sc2": 1.55, "Zn1": -0.01, "Zn2": -0.29, "Zn3": -0.59}, "mean_basin_volumes_Å3": {"Sc": 11.6, "Pd": 24.5, "Zn": 17.2}}, "ground_state": {"method": "r²SCAN", "program": "our DFT code", "energy_above_hull_meV_per_atom": 78, "magnetic_order": "none"}, "run_times": {"this_property": ["Our DFT code, r²SCAN single point with Bader charges (16 atoms, 320 k-points): 33 s on 16 vCPUs (Intel Xeon)."]}}